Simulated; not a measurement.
{"formula": "UO2F2", "space_group": "R-3m", "property": "Seebeck coefficient against doping and temperature", "of": {"carriers": "electrons"}, "method": {"name": "Boltzmann equation at a constant relaxation time, on HSE06's bands with spin–orbit coupling, as our own script fitted them to its levels and r²SCAN's", "program": "The DFT code and BoltzTraP2 26.3.1", "known_error": "In our only tests with gaps over 1 eV in r²SCAN, on three oxides and TiCoSb, whose gaps reach 2.2 eV, it fell short of all 14 measured coefficients, typically by a third."}, "notes": ["BoltzTraP2 interpolated the bands from 72 k-points that symmetry leaves distinct, and misses further points near the edges by about 1 meV.", "Each mass is that of one parabolic band with as many electrons and the same conductivity or Seebeck coefficient.", "While one sign of carrier conducts, the coefficient depends on how the relaxation time changes with energy, and not on its length. The second set of values has scattering in proportion to the density of states, which in doped crystals missed measurements by more, nearly always falling short, and sometimes had the wrong sign.", "Doping only moves the Fermi level in the static crystal's bands, which is crude at 10²¹ per cm³. Phonon drag and polarons are left out, and whether the crystal can be so doped or so heated isn't calculated.", "The remaining notes are on the crystal's structure and ground state.", "Where empty 5f levels set the gap, that in r²SCAN+rVV10 can be far narrower than a hybrid functional's, and we haven't tested it against measurement.", "With spin–orbit coupling a gap in r²SCAN+rVV10 is usually too narrow, so it needn't be nearer the real one than the gap without."], "caution": "Some of these results are doubtful; see the notes after them.", "structure": {"cell": {"a": 4.208, "c": 14.994}, "sites": [["U", "3a", 0, 0, 0], ["O", "6c", 0, 0, 0.1166], ["F", "6c", 0, 0, 0.3361]], "relaxed_in": "r²SCAN+rVV10", "starting_structure": "a calculated one from the Materials Project"}, "values": {"net_doping_per_cm3": [1e+18, 1e+19, 1e+20, 1e+21], "seebeck_coefficient_microvolt_per_K": {"300 K": [-853, -654, -456, -256], "600 K": [-891, -692, -494, -294], "900 K": [-909, -711, -512, -313]}, "seebeck_coefficient_with_scattering_by_density_of_states_microvolt_per_K": {"300 K": [-844, -646, -447, -247], "600 K": [-887, -689, -490, -291], "900 K": [-910, -712, -513, -314]}, "seebeck_coefficient_by_axis_microvolt_per_K": {"a": {"300 K": [-853, -654, -456, -256], "600 K": [-891, -692, -494, -294], "900 K": [-909, -711, -512, -313]}, "c": {"300 K": [-867, -669, -472, -291], "600 K": [-944, -746, -548, -349], "900 K": [-948, -750, -551, -352]}}, "conductivity_over_relaxation_time_1e18_per_ohm_m_s": {"300 K": [0.0013, 0.013, 0.13, 1.3], "600 K": [0.00096, 0.0096, 0.096, 0.94], "900 K": [0.00072, 0.0072, 0.072, 0.71]}, "conductivity_over_relaxation_time_by_axis_1e18_per_ohm_m_s": {"a": {"300 K": [0.0019, 0.019, 0.19, 1.9], "600 K": [0.0014, 0.014, 0.14, 1.4], "900 K": [0.0011, 0.011, 0.11, 1.1]}, "c": {"300 K": [6e-07, 6e-06, 5.9e-05, 0.00056], "600 K": [6.5e-07, 6.5e-06, 6.5e-05, 0.00065], "900 K": [6.1e-07, 6.1e-06, 6.1e-05, 0.00061]}}, "fermi_level_above_the_conduction_band_bottom_eV": {"300 K": [-0.21, -0.15, -0.09, -0.02], "600 K": [-0.46, -0.34, -0.22, -0.1], "900 K": [-0.72, -0.54, -0.36, -0.18]}, "conductivity_mass_in_electron_masses": {"300 K": [22, 22, 22, 22], "600 K": [29, 29, 29, 30], "900 K": [39, 39, 39, 40]}, "seebeck_mass_in_electron_masses": {"300 K": [16, 16, 16, 15], "600 K": [11, 11, 11, 10], "900 K": [8.3, 8.3, 8.3, 8.1]}, "highest_power_factor_over_relaxation_time_1e10_W_per_m_K2_s": {"300 K": 8.4, "600 K": 8.2, "900 K": 6.9}, "doping_at_that_power_factor_per_cm3": {"300 K": 1e+21, "600 K": 1e+21, "900 K": 1e+21}, "seebeck_coefficient_at_that_power_factor_microvolt_per_K": {"300 K": -256, "600 K": -294, "900 K": -313}, "gap_of_these_bands_eV": 4.5}, "ground_state": {"method": "r²SCAN+rVV10", "program": "dft", "energy_above_hull_meV_per_atom": 0, "magnetic_order": "none"}, "notes_on_the_results": {"notes": ["The electrons are so heavy that they may hop rather than move in bands, which the calculation assumes.", "The bands are r²SCAN's, corrected by a fit to HSE06's own levels at 64 k-points. Near the edges the fit misses a point that is left out of it by about 4 meV, on average.", "The bands have a gap of 4.50 eV, against a gap of 2.17 eV in r²SCAN with spin–orbit coupling. HSE06 places f bands only roughly, so these results would be unreliable if the narrow f bands of U lay near a band edge, which this calculation doesn't tell.", "Within 0.3 eV of their bottom, the conduction bands have minima at Γ (one valley) and at the zone-boundary point k = (0, 0, 1.5) (one valley, 0.10 eV higher). Here k is in the reciprocal axes of the conventional cell. Valleys with a barrier of under 15 meV between them count as one.", "The electrons are so heavy that their band is probably the f band of U, so these values are unreliable.", "The values without an axis are for grains of all orientations side by side. It can conduct under 5% as well along c as it does at best, so the coefficient there is of little use.", "The highest power factor is sought among the dopings of 10¹⁷ to 10²¹ per cm³ that give the coefficient the carriers' own sign, and leave the Fermi level within 0.5 eV of the gap. At 300, 600 and 900 K it is still rising at one of those limits.", "The remaining notes are on the crystal's structure and ground state.", "Learned potentials relaxed some other structures of this formula and put them higher, and DFT didn't calculate them, so one may still be lower."]}, "run_times": {"this_property": ["r²SCAN single point, 2 runs (5 atoms): 4 s (196 k-points) and 7 s (675 k-points) on 4 vCPUs (AMD EPYC).", "r²SCAN single point with band energies, 2 runs (5 atoms, 196 k-points): 4 s (bands at 11 k-points) and 7 s (bands at 91 k-points) on 4 vCPUs (AMD EPYC).", "r²SCAN+SOC single point with band energies (5 atoms, 196 k-points, bands at 72 k-points): 8 s on 16 vCPUs (Intel Xeon).", "r²SCAN+SOC single point with band energies, 2 runs (5 atoms, 196 k-points): 15 s (bands at 16 k-points) and 17 s (bands at 32 k-points) on 4 vCPUs (Intel Xeon).", "Gaussian-process model of a hybrid's correction to the bands, 3 runs: 1 to 2 s each on 4 vCPUs (AMD EPYC), summing to 4 s.", "HSE06+SOC single point with band energies, 2 runs (5 atoms, 108 k-points, light settings): 6.3 min (bands at 20 k-points) and 6.8 min (bands at 28 k-points) on 16 vCPUs (Intel Xeon).", "BoltzTraP2, band interpolation and Boltzmann transport (5 atoms, 6 bands, 72 irreducible k-points): 6 s on 4 vCPUs (AMD EPYC).", "BoltzTraP2, band interpolation and search for valleys (5 atoms, 6 bands, 72 irreducible k-points): 3 s on 4 vCPUs (AMD EPYC).", "Together these used 3.6 vCPU-hours."]}}